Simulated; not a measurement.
{"series": "Exchange of Ph in BiPh3 with a co-reactant, in the gas", "what_changes": "the co-reactant", "about": "These values are gathered from the members' own records, and the series may have further members that aren't given here. A pair of members is compared in the methods that have both. The methods disagree on it if two put it in opposite orders, each by more than any stated margin, and it's otherwise too close to tell if one is within that margin. Signs are counted likewise. A percentage is null where the mean size is within the margin. Agreement between methods doesn't show that they're right.", "quantities": [{"quantity": "the reaction's enthalpy at 298 K, in kJ/mol", "methods_and_checks": ["Single points, in Gaussian bases, on PBE0-D3(BJ) structures, with shared vibrational and spin–orbit terms. CCSD(T) is in a triple-zeta basis, with MP2's correction to quadruple zeta. A member may never have been made. The check that follows covers only the members that are marked as within it. On 30 measured exchange enthalpies (nearly all the mean, per ligand, of replacing all of a centre's halides, methyls or hydrides with HF or water), ωB97M-V is off by a mean of 5 kJ/mol (11%), and passes the marks that were set beforehand."], "members": [{"member": "HF, which leaves F on the centre and gives H–Ph", "ωB97M-V": -66.6, "PBE0-D3(BJ)": -58.3, "r²SCAN-D4": -74.6, "ωB97M(2)": -58.3, "CCSD(T)": -48.4}, {"member": "NH3, which leaves NH2 on the centre and gives H–Ph", "ωB97M-V": -1.2, "PBE0-D3(BJ)": 1.2, "r²SCAN-D4": -5.3, "ωB97M(2)": 3.4, "CCSD(T)": 4.5}, {"member": "H2O, which leaves OH on the centre and gives H–Ph", "ωB97M-V": -24.6, "PBE0-D3(BJ)": -19.4, "r²SCAN-D4": -31.8, "ωB97M(2)": -19.7, "CCSD(T)": -14.3}], "agreement": {"margin": 4.0, "all methods": {"on_each_member's_sign": {"agree": 2, "disagree": 1}, "on_each_pair's_order": {"agree": 3, "disagree": 0}}, "PBE0-D3(BJ) against ωB97M-V": {"on_each_member's_sign": {"agree": 2, "disagree": 0, "too_close_to_tell": 1}, "on_each_pair's_order": {"agree": 3, "disagree": 0}, "mean_difference": 5.3, "mean_absolute_difference_as_percent_of_the_mean_size": 17.2, "mean_absolute_difference_in_changes_between_members_as_percent_of_their_mean_size": 9.0}, "r²SCAN-D4 against ωB97M-V": {"on_each_member's_sign": {"agree": 2, "disagree": 0, "too_close_to_tell": 1}, "on_each_pair's_order": {"agree": 3, "disagree": 0}, "mean_difference": -6.43, "mean_absolute_difference_as_percent_of_the_mean_size": 20.9, "mean_absolute_difference_in_changes_between_members_as_percent_of_their_mean_size": 6.0}, "ωB97M(2) against ωB97M-V": {"on_each_member's_sign": {"agree": 2, "disagree": 0, "too_close_to_tell": 1}, "on_each_pair's_order": {"agree": 3, "disagree": 0}, "mean_difference": 5.93, "mean_absolute_difference_as_percent_of_the_mean_size": 19.3, "mean_absolute_difference_in_changes_between_members_as_percent_of_their_mean_size": 5.7}, "CCSD(T) against ωB97M-V": {"on_each_member's_sign": {"agree": 2, "disagree": 0, "too_close_to_tell": 1}, "on_each_pair's_order": {"agree": 3, "disagree": 0}, "mean_difference": 11.4, "mean_absolute_difference_as_percent_of_the_mean_size": 37.0, "mean_absolute_difference_in_changes_between_members_as_percent_of_their_mean_size": 19.1}}}, {"quantity": "the saddle point's enthalpy over the separate reactants at 298 K, in kJ/mol", "methods_and_checks": ["Single points, in Gaussian bases, on PBE0-D3(BJ) structures, with shared vibrational and spin–orbit terms. CCSD(T) is in a triple-zeta basis, with MP2's correction to quadruple zeta. A member may never have been made. The check that follows covers only the members that are marked as within it. A check on 9 measured activation energies (of β-hydride elimination from alkyls of B, Al and Ga, and of the decay of SiH4, Si2H6 and GeH4) missed its marks, as only 5 gave a saddle in PBE0. With ωB97M-V added for such saddles, 9 of the same cases give one, and ωB97M-V is off by a mean of 10 kJ/mol (6.3%), and most on Si2H6, whose saddle lies under its products. Its changes between like molecules are 83% off, and too few are clear for a verdict. Any complex of the two reactants isn't calculated here. Where a Lewis acid meets a base such as NH3 or H2O, the barrier from their complex can be higher by 100 kJ/mol or more."], "members": [{"member": "HF, which leaves F on the centre and gives H–Ph", "ωB97M-V": 70.2, "PBE0-D3(BJ)": 63.2, "r²SCAN-D4": 47.1, "ωB97M(2)": 75.9, "CCSD(T)": 84.5}, {"member": "NH3, which leaves NH2 on the centre and gives H–Ph", "ωB97M-V": 164.2, "PBE0-D3(BJ)": 148.9, "r²SCAN-D4": 142.2, "ωB97M(2)": 167.5, "CCSD(T)": 167.5}, {"member": "H2O, which leaves OH on the centre and gives H–Ph", "ωB97M-V": 136.9, "PBE0-D3(BJ)": 125.6, "r²SCAN-D4": 110.2, "ωB97M(2)": 139.5, "CCSD(T)": 143.7}], "agreement": {"margin": 4.0, "all methods": {"on_each_member's_sign": {"agree": 3, "disagree": 0}, "on_each_pair's_order": {"agree": 3, "disagree": 0}}, "PBE0-D3(BJ) against ωB97M-V": {"on_each_member's_sign": {"agree": 3, "disagree": 0}, "on_each_pair's_order": {"agree": 3, "disagree": 0}, "mean_difference": -11.2, "mean_absolute_difference_as_percent_of_the_mean_size": 9.0, "mean_absolute_difference_in_changes_between_members_as_percent_of_their_mean_size": 8.8}, "r²SCAN-D4 against ωB97M-V": {"on_each_member's_sign": {"agree": 3, "disagree": 0}, "on_each_pair's_order": {"agree": 3, "disagree": 0}, "mean_difference": -23.9, "mean_absolute_difference_as_percent_of_the_mean_size": 19.3, "mean_absolute_difference_in_changes_between_members_as_percent_of_their_mean_size": 5.0}, "ωB97M(2) against ωB97M-V": {"on_each_member's_sign": {"agree": 3, "disagree": 0}, "on_each_pair's_order": {"agree": 3, "disagree": 0}, "mean_difference": 3.87, "mean_absolute_difference_as_percent_of_the_mean_size": 3.1, "mean_absolute_difference_in_changes_between_members_as_percent_of_their_mean_size": 3.3}, "CCSD(T) against ωB97M-V": {"on_each_member's_sign": {"agree": 3, "disagree": 0}, "on_each_pair's_order": {"agree": 3, "disagree": 0}, "mean_difference": 8.13, "mean_absolute_difference_as_percent_of_the_mean_size": 6.6, "mean_absolute_difference_in_changes_between_members_as_percent_of_their_mean_size": 11.7}}}]}